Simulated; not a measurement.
{"formula": "LaPdAuSn", "space_group": "P-6m2", "property": "optical response and colour of a metal", "method": {"name": "r²SCAN", "program": "dft", "known_error": "In our tests on 21 metals, its reflectance near 633 nm missed the measured one by 4 percentage points in the median, but by 19 to 28 in copper, TiN and AuAl₂, and in an earlier test by 38 in VN."}, "notes": ["The spectrum is that of independent particles, without local fields or spin–orbit coupling. The free electrons' damping isn't calculated, but taken as 0.1 eV. The transitions between bands are smeared by 0.1 eV, and their lifetimes, which would smooth peaks and dips, are left out.", "A reflectance is a flat surface's at normal incidence, and the colour is that of its mirror reflection in daylight. They and ε are means over polarisations. The film is free-standing and has that mean ε, and the sunlight is AM1.5G. The sphere is far smaller than the wavelength, and a value for a range is a mean over photon energy. The dip is the lowest clear local minimum from 390 to 750 nm, and its place is only rough.", "r²SCAN puts the filled d bands of Au too high, so any transitions from them begin too low, in a true metal by some tenths of an eV. r²SCAN misplaces the f levels of La, so the transitions from or to them are unreliable.", "The lowest plasmon is taken as the first energy at which ε₁ rises through zero with an ε₂ under 2, or under 5 if that zero is sharp. The strongest peak of energy loss can lie far higher. Over 8 eV ε₁ often grazes zero, so the plasmon can be many eV wide, and another zero could have counted. Its energy hasn't been tested against measurement."], "values": {"unscreened_plasma_energy_of_free_electrons_eV": 3.88, "least_unscreened_plasma_energy_over_polarisations_eV": 2.51, "polarisation_of_plasmon_and_onset": "across c", "lowest_plasmon_eV": 11.8, "interband_onset_eV": null, "reflectance_percent": {"450 nm": 35, "550 nm": 45, "633 nm": 44, "650 nm": 46}, "permittivity_at_633_nm": {"ε1": 1.3, "ε2": 11}, "dip_in_reflectance": {"wavelength_nm": 450, "reflectance_percent": 35}, "interband_ε2": {"0.5 eV": 91, "0.75 eV": 40, "1 eV": 30, "1.25 eV": 17, "1.5 eV": 13, "2 eV": 12, "3 eV": 11, "5 eV": 8.3}, "colour_CIELAB": {"L*": 72, "a*": -3, "b*": 9, "C*": 9}, "sunlight_absorbed_by_an_opaque_piece_percent": 44, "daylight_through_a_10_nm_film_percent": 37, "width_of_hyperbolic_range_eV": 0.0, "absorption_of_a_small_sphere_in_water_um2_per_um3": {"400 to 700 nm": 21, "700 to 1350 nm": 7.9}, "mean_interband_ε2_from_800_to_2500_nm": 33}, "structure": {"cell": {"a": 4.751, "c": 9.47}, "sites": [["La", "1a", 0, 0, 0], ["La", "1d", "1/3", "2/3", 0.5], ["Pd", "2g", 0, 0, 0.313], ["Au", "2h", "1/3", "2/3", 0.158], ["Sn", "2i", "2/3", "1/3", 0.282]], "relaxed_in": "r²SCAN", "starting_structure": "a calculated one from the Open Quantum Materials Database"}, "ground_state": {"method": "r²SCAN", "program": "dft", "energy_above_hull_meV_per_atom": 57, "magnetic_order": "none"}, "notes_on_the_results": {"notes": ["The free electrons' plasma energy is 3.88 eV (4.4 across c and 2.5 along c). The plasmon is given for light polarised across c, where the crystal conducts best. That polarisation's ε₁ first rises through zero at 2.06 eV, but with an ε₂ of 8.9 that is too damped to count as a plasmon. The lowest zero that is sharp, or has little loss, is the plasmon at 11.80 eV.", "For light polarised across c, the ε₂ of the transitions between bands is already over 1 at 0.3 eV, the lowest energy that is looked at, so no onset is given. A clear window, in which it stays under 1 just above the plasmon, is looked for only where the plasmon lies under 5 eV.", "At 633 nm, by axis, ε is −1.6 + 8.6i across c and 7.1 + 16i along c.", "Between 0.5 and 5 eV, a small sphere of it in water absorbs with its most prominent peak at 2.58 eV, where its cross-section for each volume is 25 μm² per μm³ and ε is −0.70 + 7.6i for the polarisation that absorbs most. By 5 eV that cross-section has risen further, to 52. The sphere's plasmon needs ε₁ near −3.5 and a small ε₂.", "From 3.77 eV to 4.55 eV, ε₁ is negative for one polarisation and positive for another, and that is the widest of several such stretches. But to count as hyperbolic it has to be larger in size than ε₂ in both, and no such range is 0.05 eV wide. Within that stretch it comes nearest at 3.96 eV, where ε is 1.6 + 10i across c and −0.82 + 9.6i along c."]}, "run_times": {"this_property": ["r²SCAN single point with independent-particle optics (8 atoms, 405 k-points, 151 bands, k·p interpolation between the k-points): 2.5 min on 4 vCPUs (Intel Xeon)."]}}